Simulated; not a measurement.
{"material": "amorphous Zr₆₉Si₂₅Hf₆ oxide", "family": "amorphous high-κ oxides", "design": {"base": "Zr", "second": "Si", "second_percent": 25, "third": "Hf", "third_percent": 6, "fourth": null, "fourth_percent": 0, "nitrogen": 0}, "nominal_atomic_percent": {"Hf": 2.0, "O": 66.67, "Si": 8.33, "Zr": 23.0}, "method": "One cell of this glass, which learned potentials quenched from the melt and DFT then relaxed. One cell's values scatter about the glass's. Springs kept the hot anions from pairing. So fast a quench leaves more disorder than a real glass has, and the composition may really crystallise or unmix. VASP then calculated the cells in r²SCAN+rVV10 at one k-point, without spin. A cell counts as relaxed if no force is over 0.15 eV/Å. A learned potential proposes how the ions follow a strain or a field, and directions in which it slides are pinned. That can leave one cell's modulus a fifth too high. The moduli are Voigt's averages, an upper bound. Neighbours are counted within 1.32 times the cation's usual distance to its three nearest anions, and their means are over the cations. The mean bond length averages each kind of bond's median. The formation energy is from the elements' crystals and molecules, whose runs had their own cutoff and k-meshes, with no correction. The electrons' responses are plain r²SCAN's. The spectrum is of independent electrons on a finer mesh, with the empty bands raised by HSE06's shift. Tauc's line is fitted where α is 30,000 to 200,000 per cm, and no gap is given where it ends well below the cells' lowest transitions. The index is at 633 nm, from ε∞ in a finite field, with that spectrum's dispersion.", "check_against_measurements": {"summary": "Against measurements on dense films and bulk glasses of oxides and oxynitrides, this method's mean error, and its root-mean-square error in a change, were: density 1% low and 5% (45 cases); Young's modulus 18% low and 21% (29 cases); index 1% high and 3% (34 cases); dielectric constant κ 3% low and 37% (76 cases); Tauc gap 13% low and 23% (31 cases, and 1 with no value). Over amorphous materials of all sorts, they were 1% high and 2% for 50 bond lengths, and 1% high and 13% for 53 coordination numbers. No formation energy or thermal conductivity was compared.", "properties": {"density": {"bar": "met", "least_change_taken_as_resolved": "12%"}, "Young's modulus": {"bar": "missed, with an error in a change of 21% (23% among films), against a bar of 11% and 64% for predicting no change", "least_change_taken_as_resolved": "26%"}, "refractive index": {"bar": "missed, with an error in a change of 4.1% among films, against a bar of 3.5% and 19% for predicting no change", "least_change_taken_as_resolved": "7%"}, "dielectric constant κ": {"bar": "missed, with an error in a change of 37% (45% among films), against a bar of 15% and 90% for predicting no change", "least_change_taken_as_resolved": "57%"}, "Tauc gap": {"bar": "missed, with an error in a change of 23%, against a bar of 9% and 39% for predicting no change", "least_change_taken_as_resolved": "26%"}, "mean bond length": {"bar": "missed, with an error in a change of 2.7% among films, against a bar of 2% and 22% for predicting no change", "least_change_taken_as_resolved": "4%"}, "mean coordination number": {"bar": "missed, with an error in a change of 13% (15% among films), against a bar of 10% and 69% for predicting no change", "least_change_taken_as_resolved": "17%"}}}, "known_limit": "In the comparison with measurements, five of nine films with much La or Zr had a calculated κ of 1.6 to 1.8 times the measured one, though two of LaLuO₃ had a third too little. So a rise in κ that comes from adding either may not be real.", "atoms_in_the_cell": {"Hf": 2, "O": 66, "Si": 8, "Zr": 23}, "density_g_per_cm3": 5.141, "youngs_modulus_gpa": 131.902, "mean_coordination": 5.97, "mean_bond_length_angstrom": 2.057, "formation_energy_ev_per_atom": -3.488, "static_dielectric_constant": 18.075, "refractive_index": 2.053, "tauc_gap_ev": 5.291, "bulk_modulus_gpa": 123.324, "shear_modulus_gpa": 49.897, "electronic_dielectric_constant": 4.088, "hse06_gap_between_levels_at_gamma_ev": 5.232, "failures": [], "structure_from_the_learned_potential": {"cubic_cell_side_angstrom": 10.649, "positions_angstrom": {"Hf": [[6.291, 10.004, 3.489], [2.797, 6.111, 1.467]], "O": [[2.496, 4.272, 0.467], [7.207, 7.461, 0.547], [2.267, 4.044, 8.546], [8.871, 8.273, 6.33], [8.366, 1.161, 7.098], [0.415, 0.859, 6.526], [7.816, 5.321, 5.993], [0.389, 3.498, 3.686], [9.371, 3.044, 9.392], [1.96, 4.461, 5.771], [2.474, 8.094, 1.185], [5.971, 5.554, 9.185], [5.077, 4.881, 5.237], [10.452, 5.374, 9.566], [4.667, 0.679, 3.795], [4.85, 9.177, 5.186], [3.631, 1.707, 9.307], [2.536, 6.421, 9.959], [2.389, 9.993, 4.898], [10.275, 9.907, 1.742], [10.49, 6.122, 6.977], [8.46, 6.694, 8.784], [9.44, 9.024, 4.105], [8.348, 2.153, 1.049], [9.826, 5.869, 4.097], [4.689, 6.232, 0.753], [2.828, 6.969, 5.717], [5.213, 3.646, 0.258], [0.724, 2.128, 1.215], [1.624, 5.654, 3.113], [10.227, 1.049, 4.266], [6.974, 5.828, 3.313], [4.681, 3.57, 8.028], [7.399, 0.279, 5.056], [2.517, 0.06, 2.25], [9.993, 8.249, 10.174], [9.954, 9.923, 7.862], [5.954, 2.939, 2.686], [6.599, 1.206, 10.14], [3.885, 6.942, 3.205], [3.913, 5.98, 7.695], [10.394, 4.836, 1.522], [1.125, 8.298, 3.332], [3.665, 9.881, 7.522], [2.631, 2.012, 4.231], [5.004, 9.012, 2.29], [6.608, 2.796, 5.782], [2.78, 2.014, 6.782], [1.095, 1.912, 9.388], [1.109, 10.069, 10.224], [7.897, 4.863, 0.499], [9.097, 0.138, 10.297], [6.792, 9.499, 8.904], [5.632, 0.791, 7.059], [10.378, 3.236, 6.982], [3.711, 2.07, 1.672], [6.127, 7.158, 7.04], [9.606, 7.421, 2.029], [7.344, 10.531, 1.829], [3.719, 10.175, 10.443], [7.011, 8.198, 3.749], [3.92, 4.498, 2.629], [4.559, 8.197, 9.038], [8.561, 3.248, 3.546], [1.484, 7.856, 8.108], [7.405, 3.86, 8.157]], "Si": [[10.318, 8.642, 2.81], [7.769, 0.724, 0.531], [6.965, 1.324, 6.292], [3.271, 2.767, 8.114], [4.72, 3.383, 1.78], [0.132, 5.023, 3.128], [3.324, 1.223, 3.029], [10.258, 9.723, 0.128]], "Zr": [[10.108, 1.379, 8.273], [0.979, 2.499, 5.453], [10.027, 7.919, 8.016], [6.894, 3.972, 4.116], [4.071, 5.068, 9.636], [4.307, 7.991, 6.798], [9.155, 6.372, 0.377], [5.134, 10.542, 8.973], [3.008, 8.872, 3.296], [1.861, 5.862, 7.331], [5.979, 5.005, 7.092], [0.674, 3.707, 10.435], [8.334, 6.98, 4.785], [7.214, 3.401, 10.146], [2.632, 8.459, 9.843], [9.452, 10.319, 5.754], [9.835, 2.089, 2.63], [5.92, 7.154, 2.154], [3.729, 0.353, 5.793], [9.257, 4.665, 7.854], [2.349, 1.007, 0.182], [6.605, 7.548, 9.216], [3.287, 5.335, 4.485]]}}, "structure_relaxed_by_dft": {"cubic_cell_side_angstrom": 10.646, "positions_angstrom": {"Hf": [[6.276, 9.994, 3.511], [2.791, 6.1, 1.454]], "O": [[2.497, 4.265, 0.459], [7.192, 7.446, 0.541], [2.263, 4.05, 8.532], [8.88, 8.27, 6.342], [8.36, 1.17, 7.111], [0.425, 0.857, 6.532], [7.831, 5.328, 6.005], [0.376, 3.477, 3.666], [9.366, 3.057, 9.386], [1.957, 4.456, 5.76], [2.474, 8.093, 1.184], [5.982, 5.556, 9.171], [5.088, 4.88, 5.218], [10.448, 5.387, 9.561], [4.669, 0.69, 3.801], [4.853, 9.178, 5.18], [3.63, 1.717, 9.306], [2.543, 6.424, 9.956], [2.393, 9.988, 4.88], [10.269, 9.916, 1.755], [10.494, 6.127, 6.983], [8.459, 6.699, 8.788], [9.424, 9.02, 4.118], [8.353, 2.146, 1.044], [9.823, 5.849, 4.093], [4.688, 6.222, 0.749], [2.835, 6.96, 5.709], [5.209, 3.642, 0.242], [0.723, 2.132, 1.218], [1.635, 5.632, 3.11], [10.216, 1.025, 4.28], [6.994, 5.815, 3.299], [4.682, 3.573, 8.021], [7.378, 0.282, 5.071], [2.518, 0.06, 2.25], [10.008, 8.244, 10.184], [9.959, 9.929, 7.882], [5.964, 2.925, 2.67], [6.584, 1.203, 10.155], [3.883, 6.935, 3.194], [3.919, 5.98, 7.685], [10.405, 4.864, 1.51], [1.11, 8.27, 3.322], [3.657, 9.875, 7.519], [2.628, 2.023, 4.231], [5.004, 9.011, 2.292], [6.607, 2.812, 5.786], [2.777, 2.017, 6.779], [1.096, 1.929, 9.391], [1.106, 10.081, 10.235], [7.892, 4.85, 0.499], [9.087, 0.133, 10.298], [6.8, 9.509, 8.924], [5.625, 0.804, 7.069], [10.372, 3.237, 6.978], [3.707, 2.072, 1.672], [6.134, 7.166, 7.033], [9.565, 7.429, 2.039], [7.354, 10.522, 1.852], [3.715, 10.177, 10.435], [6.995, 8.184, 3.765], [3.935, 4.505, 2.609], [4.557, 8.192, 9.033], [8.56, 3.204, 3.538], [1.495, 7.858, 8.107], [7.399, 3.851, 8.149]], "Si": [[10.296, 8.639, 2.82], [7.761, 0.714, 0.542], [6.96, 1.337, 6.302], [3.267, 2.774, 8.109], [4.728, 3.379, 1.767], [0.137, 5.011, 3.123], [3.323, 1.227, 3.034], [10.255, 9.724, 0.137]], "Zr": [[10.116, 1.381, 8.279], [0.971, 2.51, 5.453], [10.034, 7.922, 8.022], [6.909, 3.962, 4.099], [4.084, 5.082, 9.632], [4.311, 7.988, 6.789], [9.135, 6.375, 0.381], [5.138, 10.55, 8.976], [2.988, 8.857, 3.27], [1.866, 5.861, 7.315], [5.977, 4.993, 7.079], [0.662, 3.729, 10.43], [8.339, 6.986, 4.782], [7.219, 3.388, 10.137], [2.629, 8.468, 9.837], [9.44, 10.324, 5.773], [9.84, 2.036, 2.622], [5.916, 7.143, 2.159], [3.717, 0.352, 5.8], [9.245, 4.674, 7.837], [2.353, 1.027, 0.186], [6.6, 7.55, 9.196], [3.296, 5.33, 4.475]]}}, "run_times": ["melt and quench on the learned potential PET-MAD-S 1.6 (with VASP's single points, to correct its pressure), 6 runs (99 to 102 atoms): 4,803 to 5,367 s each on 4 vCPUs (AMD EPYC, Intel Xeon).", "r²SCAN+rVV10 relaxation in VASP, 6 runs (99 to 102 atoms): 331 to 693 s each on 16 vCPUs (AMD EPYC).", "r²SCAN response to a field in VASP, 4 runs (99 to 102 atoms): 936 to 2,541 s each on 16 vCPUs (AMD EPYC, Intel Xeon).", "r²SCAN+rVV10 force constants in VASP, 4 runs (99 to 102 atoms): 441 to 596 s each on 16 vCPUs (AMD EPYC, Intel Xeon).", "r²SCAN+rVV10 elastic constants in VASP, 6 runs (99 to 102 atoms): 632 to 1,101 s each on 16 vCPUs (AMD EPYC, Intel Xeon).", "HSE06 levels in VASP, 4 runs (99 to 102 atoms): 197 to 303 s each on 16 vCPUs (AMD EPYC).", "r²SCAN optical spectrum in VASP, 4 runs (99 to 102 atoms): 509 to 1,527 s each on 16 vCPUs (AMD EPYC)."]}